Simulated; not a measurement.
{"formula": "ZrAgSi", "space_group": "P-6m2", "property": "optical response and colour of a metal", "method": {"name": "r²SCAN", "program": "dft", "known_error": "In our tests on 21 metals, its reflectance near 633 nm missed the measured one by 4 percentage points in the median, but by 19 to 28 in copper, TiN and AuAl₂, and in an earlier test by 38 in VN."}, "notes": ["The spectrum is that of independent particles, without local fields or spin–orbit coupling. The free electrons' damping isn't calculated, but taken as 0.1 eV. The transitions between bands are smeared by 0.1 eV, and their lifetimes, which would smooth peaks and dips, are left out.", "A reflectance is a flat surface's at normal incidence, and the colour is that of its mirror reflection in daylight. They and ε are means over polarisations. The film is free-standing and has that mean ε, and the sunlight is AM1.5G. The sphere is far smaller than the wavelength, and a value for a range is a mean over photon energy. The dip is the lowest clear local minimum from 390 to 750 nm, and its place is only rough.", "r²SCAN puts the filled d bands of Ag too high, so any transitions from them begin too low, in a true metal by some tenths of an eV.", "The lowest plasmon is taken as the first energy at which ε₁ rises through zero with an ε₂ under 2, or under 5 if that zero is sharp. The strongest peak of energy loss can lie far higher."], "caution": "The crystal's structure or ground state is in some doubt; see the notes after the results.", "values": {"unscreened_plasma_energy_of_free_electrons_eV": 2.67, "least_unscreened_plasma_energy_over_polarisations_eV": 2.3, "polarisation_of_plasmon_and_onset": "along c", "lowest_plasmon_eV": 4.41, "interband_onset_eV": null, "width_of_clear_window_above_plasmon_eV": 0.0, "reflectance_percent": {"450 nm": 47, "550 nm": 51, "633 nm": 51, "650 nm": 52}, "permittivity_at_633_nm": {"ε1": 3.8, "ε2": 19}, "dip_in_reflectance": {"wavelength_nm": 400, "reflectance_percent": 46}, "interband_ε2": {"0.5 eV": 22, "0.75 eV": 25, "1 eV": 32, "1.25 eV": 42, "1.5 eV": 31, "2 eV": 19, "3 eV": 15, "5 eV": 11}, "colour_CIELAB": {"L*": 76, "a*": -1, "b*": 3, "C*": 3}, "sunlight_absorbed_by_an_opaque_piece_percent": 46, "daylight_through_a_10_nm_film_percent": 24, "width_of_hyperbolic_range_eV": 0.0, "absorption_of_a_small_sphere_in_water_um2_per_um3": {"400 to 700 nm": 12, "700 to 1350 nm": 4.0}, "mean_interband_ε2_from_800_to_2500_nm": 31}, "structure": {"cell": {"a": 4.332, "c": 3.23}, "sites": [["Zr", "1a", 0, 0, 0], ["Ag", "1d", "1/3", "2/3", 0.5], ["Si", "1f", "2/3", "1/3", 0.5]], "relaxed_in": "r²SCAN", "starting_structure": "a guess, made by putting other elements into a known structure and scaling its cell"}, "ground_state": {"method": "r²SCAN", "program": "dft", "energy_above_hull_meV_per_atom": 314, "magnetic_order": "none"}, "notes_on_the_results": {"notes": ["The free electrons' plasma energy is 2.67 eV (2.3 across c and 3.3 along c). The plasmon is given for light polarised along c, where the crystal conducts best. That polarisation's ε₁ first rises through zero at 0.46 eV, but with an ε₂ of 35 that is too damped to count as a plasmon. The lowest zero that is sharp, or has little loss, is the plasmon at 4.41 eV. By axis, the lowest plasmons are: none under 8 eV (a zero at 0.32 eV is too damped) across c and 4.41 eV (a zero at 0.46 eV is too damped) along c.", "Up to 8 eV, the mean ε₂ of the transitions between bands has a local peak of 42 at 1.2 eV. For light polarised along c, the ε₂ of the transitions between bands is already over 1 at 0.3 eV, the lowest energy that is looked at, so no onset is given. It is over 1 at the plasmon, so no clear window, in which it would stay under 1, opens there.", "At 633 nm, by axis, ε is 7.2 + 17i across c and −3.0 + 23i along c. Depending on the polarisation, it reflects 47% across c and 59% along c, a contrast of 12 points.", "Between 0.5 and 5 eV, a small sphere of it in water absorbs with its most prominent peak at 4.30 eV, where its cross-section for each volume is 47 μm² per μm³ and ε is −1.7 + 5.3i for the polarisation that absorbs most. The sphere's plasmon needs ε₁ near −3.5 and a small ε₂.", "From 4.41 eV to 5.60 eV, ε₁ is negative for one polarisation and positive for another, and that is the widest of several such stretches. But to count as hyperbolic it has to be larger in size than ε₂ in both, and no such range is 0.05 eV wide. Within that stretch it comes nearest at 4.76 eV, where ε is −2.8 + 11i across c and 3.7 + 7.6i along c.", "The remaining notes are on the crystal's structure and ground state.", "The crystal's relaxation moved far from the starting structure.", "Another structure of this formula, one built by analogy with a form of ZrCuSi, in space group Pnma, lies 140 meV per atom below the crystal."]}, "run_times": {"this_property": ["r²SCAN single point with independent-particle optics (3 atoms, 1,400 k-points, 41 bands, k·p interpolation between the k-points): 26 s on 4 vCPUs (AMD EPYC)."]}}